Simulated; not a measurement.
{"fragment": "cyclo[C(CH2CH3)(SiI2)CHCHCHCH]", "formula": "SiC7H9I2", "face": "δ-Ni₂Si(100)", "about": "Part of a network of reactions for the thermal atomic layer deposition of Ni2Si on itself. The slab was cut from the crystal at rev-vdW-DF2's lattice (a = 5.016, b = 3.715, c = 7.040 Å), and is 6.9 Å thick, with its lowest 44% of atoms held and Ni outermost. In rev-vdW-DF2 it had the lowest surface energy, by only 1 to 3%, of 57 endings of 9 low-index faces that aren't polar, each in its smallest cell, at chemical potentials midway between those of the film's equilibria with its two neighbouring solids. In rev-vdW-DF2's tests of this slab with Cl, CO and an adatom, a finer k-mesh than the energies' moved an energy of adsorption by up to 0.007 eV (0.5%), a wider cell (where the site was the same) by 0.009 eV (0.7%), and more held layers by 0.07 eV (5.0%), where the percentages are of those energies' mean size. The film is taken to be this form of the crystal, though it may grow in another, or be amorphous.", "method": "Plane-wave PAW DFT. rev-vdW-DF2 made the structures and vibrations, from starts that learned potentials proposed, and r²SCAN+rVV10, optB88-vdW and RPBE are single points on those structures. optB88-vdW is close kin to rev-vdW-DF2, so their agreement shows little, and RPBE has no dispersion, so it binds large fragments too weakly. A star marks what is adsorbed. Each fragment is alone in its cell on a clean face, where a film that grows is crowded and rough. Energies are electronic, with no zero-point energy unless they say so. The slab is Ni72Si36, with its lowest 48 atoms held, in a cell of 1.57 nm² by 25 Å, with a dipole correction. Its k-mesh is 2×2 shifted for structures and 2×2 shifted for energies, which are extrapolated from a Gaussian smearing of 0.2 eV. Each energy had a search for lower electronic states. rev-vdW-DF2's also tested for a magnet, and the other methods have spin only where it found one. Free molecules and solids were relaxed in rev-vdW-DF2 too, in cells and meshes of their own, and each method has one cutoff for them and the slab. Atoms count as bonded within 1.22 times the sum of their covalent radii plus 0.1 Å, and hollows of different stacking aren't told apart. Wavenumbers are with the slab held still, so by the reduced mass the stretch of a bond to one of its atoms is too low, by up to about half where that atom is much the lighter.", "search": "The learned potential PET-MAD relaxed 112 starts, which were made by docking it at random sites. It then tried 96 changes to the lowest. Another learned potential relaxed 144 more starts. DFT relaxed 3 of the proposed structures.", "known_errors": ["Against 9 binding energies of H, O and small molecules on Ru, Rh and Ir, derived from measurements, the mean absolute error was 0.33 eV (29% of the mean size) in rev-vdW-DF2, 0.49 (43%) in r²SCAN+rVV10, 0.33 (29%) in optB88-vdW and 0.29 (25%) in RPBE. In rev-vdW-DF2, all of them were too strong. RPBE's error is mostly that of NH₃ and two alkanes, which it binds too weakly or not at all. In rev-vdW-DF2, 7 differences between them of over 0.2 eV (0.61 on average) were 25% off, and 100% had the right sign. So rev-vdW-DF2 missed our pass mark (0.2 eV and 25%, with differences under 50% off and 85% right in sign). Trends between faces are barely tested. No measured case had a halogen, a precursor or a large ligand, or was on Mo or a compound.", "A random 75 early fragments were searched again, about three times as hard and from another seed. In rev-vdW-DF2 that found a state over 0.1 eV lower (3% of a mean formation energy) in 6 of them, by at most 0.8 eV. The larger ones among them had had about 50 to 65 starts on PET-MAD, where later ones have 112."], "first_starts_that_became_something_else_on_PET-MAD": {"cyclo[C(CH2CH3)(SiI)CHCHCHCH]* + I*": 22, "cyclo[C(CH2CH3)(Si)CHCHCHCH]* + 2 I*": 17, "[CH3][CH2][C]12[CH][CH][CH][CH]1[Si]2[I]* + I*": 16, "cyclo[C(CH2CH3)CH(SiI2)CHCHCH]*": 6, "others": 20}, "formation_energy_eV": {"reaction": "7 CH4(g) + SiH4(g) + 2 HI(g) → cyclo[C(CH2CH3)(SiI2)CHCHCHCH]* + 12.5 H2(g)", "rev-vdW-DF2": 2.29, "r²SCAN+rVV10": 2.87, "optB88-vdW": 2.34, "RPBE": 5.68, "range": "3.39 eV, 103% of their mean size (0.58 eV without RPBE)", "signs": "agree"}, "in_rev-vdW-DF2": {"bonded": "Si to 2 Ni and 1 Si; I to 1 Ni; C to 1 Ni (×4)", "bonds_to_the_slab_Å": {"Si9–Ni(s)": [2.26, 2.31], "Si9–Si(s)": [2.85], "I11–Ni(s)": [2.54], "C12–Ni(s)": [2.12], "C14–Ni(s)": [2.1], "C16–Ni(s)": [2.06], "C18–Ni(s)": [2.12]}, "own_bonds_Å": {"C1–C5": 1.53, "C5–C8": 1.57, "C8–Si9": 1.94, "Si9–I10": 2.53, "Si9–I11": 2.77, "C8–C12": 1.52, "C12–C14": 1.41, "C14–C16": 1.48, "C8–C18": 1.53, "C16–C18": 1.41}, "bader_charge_e": -0.11, "bader_charges_e": {"C1": 0.03, "C5": 0.04, "C8": -0.58, "Si9": 1.35, "I10": -0.44, "I11": -0.29, "C12": -0.11, "C14": -0.11, "C16": -0.12, "C18": -0.12}, "work_function_eV": {"clean": 4.96, "with_it": 4.59}, "d_band_centre_of_the_bonded_atoms_when_clean_eV": -1.49, "largest_move_of_a_slab_atom_Å": 0.51, "wavenumbers_cm-1": "18 38 45 53 71 79 113 125 133 138 170 200 228 258 319 341 363 383 393 426 574 578 735 743 769 778 780 860 877 883 915 966 972 1008 1037 1049 1077 1128 1221 1278 1293 1313 1341 1362 1393 1424 1446 1452 2940 2952 2981 3013 3022 3074 3083 3094 3102", "structure_Å": "C1 0.00 0.00 4.76; H2 -0.91 -0.61 4.70; H3 -0.25 1.02 4.43; H4 0.30 0.06 5.81; C5 1.15 -0.59 3.94; H6 1.37 -1.61 4.31; H7 2.06 0.00 4.11; C8 0.93 -0.68 2.39; Si9 2.44 -1.57 1.55; I10 4.53 -1.06 2.87; I11 1.96 -4.13 2.50; C12 0.71 0.73 1.86; H13 1.42 1.52 2.09; C14 -0.68 0.94 1.73; H15 -1.18 1.91 1.78; C16 -1.38 -0.34 1.92; H17 -2.45 -0.42 2.16; C18 -0.42 -1.35 2.12; H19 -0.64 -2.33 2.54; Si(s) 1.02 -1.21 -0.89; Ni(s) 3.24 -1.16 -0.52; Ni(s) 1.97 -3.30 0.10; Ni(s) 0.18 0.86 -0.19; Ni(s) -1.13 -1.33 0.13"}, "doubts": ["Some of these results are doubtful; see the notes after them."], "notes_on_the_results": {"doubts": ["In DFT 2 of its 3 starts didn't stay whole, and the lowest of those became cyclo[C(CH2CH3)(SiI)CHCHCHCH]* + I*, so this minimum may be a high and short-lived one, whose energy is no guide to how strongly the face binds it."]}, "run_times": ["a search for a fragment's poses with the learned potential PET-MAD (127 atoms): 1,565 s on 16 vCPUs (AMD EPYC).", "relaxations with a learned potential, and not DFT (127 atoms): 41 s on one shared H100.", "rev-vdW-DF2 relaxation of a slab, 4 runs (108 to 127 atoms): 70 to 1,498 s each on 16 vCPUs (AMD EPYC, Intel Xeon).", "rev-vdW-DF2 single point on a slab, with a search for lower electronic states, 3 runs (108 to 127 atoms): 65 to 739 s each on 16 vCPUs (AMD EPYC, Intel Xeon).", "r²SCAN+rVV10 single point on a slab, with a search for lower electronic states, 2 runs (108 to 127 atoms): 272 to 820 s each on 16 vCPUs (AMD EPYC, Intel Xeon).", "optB88-vdW single point on a slab, with a search for lower electronic states, 2 runs (108 to 127 atoms): 76 to 97 s each on 16 vCPUs (AMD EPYC, Intel Xeon).", "RPBE single point on a slab, with a search for lower electronic states, 2 runs (108 to 127 atoms): 46 to 70 s each on 16 vCPUs (AMD EPYC).", "rev-vdW-DF2 force constants of an adsorbate by finite differences in the DFT code, 4 runs (127 atoms): 678 to 2,541 s each on 16 vCPUs (AMD EPYC, Intel Xeon)."]}